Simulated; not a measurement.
{"formula": "Cu3Ni3S8", "space_group": "R-3m", "property": "band gap", "method": {"name": "HSE06, without phonons or spin–orbit coupling", "program": "dft", "known_error": "In our tests HSE06 left no gap in two magnets that are measured to have one of about 1 eV or more."}, "notes": ["The calculation keeps the crystal's symmetry, so it could miss a gap that needs orbitals or charges to order, or atoms to pair.", "The remaining notes are on the crystal's structure and ground state.", "Without a U, r²SCAN can turn an insulating sulfide or selenide with moments into a metal, as r²SCAN did GaV₄S₈ in our tests, though most such metals had no gap in HSE06 either."], "caution": "Some of these results are doubtful; see the notes after them.", "values": {"band_gap_eV": 0.0, "sizes_of_the_largest_moments_within_atomic_spheres_μB": {"Ni": 0.87, "Cu": 0.55, "S": 0.12}}, "structure": {"cell": {"a": 6.779, "c": 16.611}, "sites": [["Cu", "3a", 0, 0, 0], ["Cu", "6c", 0, 0, 0.3767], ["Ni", "9d", 0.5, 0, 0.5], ["S", "6c", 0, 0, 0.2398], ["S", "18h", 0.1544, 0.8456, 0.0898]], "relaxed_in": "r²SCAN", "starting_structure": "a calculated one from the Alexandria database"}, "ground_state": {"method": "r²SCAN", "program": "dft", "energy_above_hull_meV_per_atom": 47, "band_gap_eV": 0.0, "magnetic_order": "ferromagnetic"}, "notes_on_the_results": {"notes": ["Neither spin has a gap at the Fermi level in HSE06.", "HSE06's run for the gap ends with other moments than the ground state's: the net moment per formula unit goes from 1.56 to 2.97 μB and the moment on one Cu goes from 0.10 to 0.55 μB.", "The remaining notes are on the crystal's structure and ground state.", "DFT often gives a metal weak moments that the real one lacks, so this one's may not be real."]}, "run_times": {"this_property": ["HSE06 single point with band energies, 2 runs (14 atoms, 4×4×4 k-mesh, bands at 4 k-points, spin-polarised): 78 s to 1.8 min each on 16 vCPUs (AMD EPYC).", "PBEsol+U single point, 6 runs (14 atoms, 16 k-points, spin-polarised): 6 to 33 s each on 4 vCPUs (AMD EPYC), summing to 92 s.", "PBEsol+U search for the lowest filling of the orbitals (14 atoms, 16 k-points, spin-polarised, light settings): 90 s on 4 vCPUs (AMD EPYC).", "Together these used 61 vCPU-minutes."]}}